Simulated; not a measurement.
{"formula": "ZrMo2", "space_group": "Fd-3m", "property": "the elastic constants, and the bulk, shear and Young's moduli", "method": {"name": "small strains, starting from the crystal as relaxed in rev-vdW-DF2", "program": "VASP 6.6.1", "run_in": "rev-vdW-DF2", "as_run": ["VASP strained the relaxed crystal, in rev-vdW-DF2."], "in_general": "The cell is strained slightly along each independent direction, its atoms are relaxed, and the elastic constants are read from the stresses, in the ground state's own method and magnetic order. The moduli are Hill's means for a dense polycrystal at 0 K. They say how a perfect crystal gives at first, and nothing of when it yields or breaks. Our DFT code, VASP or ABINIT gives the forces and stresses, and our own scripts fit the constants to them. Outside our DFT code they also relax the atoms, and they correct VASP's stress for its cutoff."}, "notes": ["VASP strained the relaxed crystal, in rev-vdW-DF2."], "values": {"bulk_modulus_in_GPa": 197, "shear_modulus_in_GPa": 58, "Young's_modulus_in_GPa": 158}, "structure": {"origin_choice": 2, "cell": {"a": 7.57}, "sites": [["Zr", "8a", 0.125, 0.125, 0.125], ["Mo", "16d", 0.5, 0.5, 0.5]], "relaxed_in": "rev-vdW-DF2", "starting_structure": "a measured one from the Crystallography Open Database"}, "notes_on_the_results": {"notes": ["Elastic constants in GPa (atoms relaxed under strains of about 2%): C₁₁ = 263, C₁₂ = 164, C₄₄ = 64.1.", "A polycrystal, by Hill's mean: bulk modulus 197 GPa, shear modulus 57.7 GPa, Young's modulus 158 GPa, Poisson's ratio 0.37."]}, "run_times": {"this_calculation": ["The learned potential PET-OMat, finite-difference Hessian to precondition DFT's relaxation, 2 runs (6 atoms): 7 s each on 4 vCPUs (AMD EPYC).", "VASP, rev-vdW-DF2 relaxation in a fixed cell for the elastic constants, 2 runs (6 atoms, 13×13×13 k-mesh, 3 steps): 11 to 13 min each on 16 vCPUs (AMD EPYC).", "Together these used 6.5 vCPU-hours."]}}